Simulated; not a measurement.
{"formula": "Cs2VF6", "space_group": "Cmcm", "property": "electronic permittivity and Born charges", "method": {"name": "HSE06 perturbation theory, with the ions held, on the structure from r²SCAN+U (U = 1 eV on V), in its magnetic order", "program": "dft", "known_error": "In our tests of HSE06 on 15 magnetic insulators, beside four in which it gave no value or didn't finish, the electronic permittivity was typically 6% from the measured one, and no crystal's mean error was much over 10%, except in two compounds of Eu, whose values were 20 and 51% too high."}, "notes": ["The indices and the reflectance, at normal incidence, hold well below the gap and above the vibrations, and the polarisability is by Clausius and Mossotti's relation. A single permittivity is a mean over directions, and the single index and the reflectance follow from the mean electronic permittivity. The principal indices are listed lowest first, and the birefringence is their spread.", "Tensors have x along a and y in the plane of a and b, and a Born tensor is that of the atom at its site's listed position, with a row for each direction of the field. An element's sites are numbered in the structure's order.", "The structure's stability wasn't tested in HSE06.", "The remaining notes are on the crystal's structure and ground state.", "In our tests on five chlorides and bromides, the gap in r²SCAN with a U was up to 1.5 eV too narrow. We have tested no fluoride, whose gap may be several eV too narrow.", "r²SCAN+U can choose the wrong magnetic order, or give one to a crystal that really has none.", "A U can give moments to a compound with one d electron that really has none, as it does the metal SrVO₃, and VO₂, whose ions really pair."], "caution": "Some of these results are doubtful; see the notes after them.", "structure": {"cell": {"a": 6.189, "b": 14.61, "c": 7.274}, "sites": [["Cs", "4c", 0, 0.0462, 0.25], ["Cs", "4c", 0, 0.7283, 0.25], ["V", "4c", 0, 0.3854, 0.25], ["F", "4c", 0, 0.2596, 0.25], ["F", "4c", 0, 0.5074, 0.25], ["F", "16h", 0.2182, 0.3823, 0.0708]], "relaxed_in": "r²SCAN+U (U = 1 eV on V)", "starting_structure": "a calculated one from the Materials Project"}, "values": {"electronic_permittivity": 2.33, "refractive_index": 1.53, "principal_refractive_indices": [1.514, 1.53, 1.534], "birefringence": 0.019, "reflectance_below_the_gap": 0.043, "electronic_polarisability_Å3_per_formula_unit": 12.1, "electronic_permittivity_tensor": [[2.35, 0, 0], [0, 2.34, 0], [0, 0, 2.29]], "born_charges_e": [{"site": "Cs1", "mean": 1.42, "tensor": [[1.55, 0, 0], [0, 1.37, 0], [0, 0, 1.34]]}, {"site": "Cs2", "mean": 1.36, "tensor": [[1.33, 0, 0], [0, 1.43, 0], [0, 0, 1.32]]}, {"site": "V", "mean": 4.18, "tensor": [[4.19, 0, 0], [0, 4.45, 0], [0, 0, 3.88]]}, {"site": "F1", "mean": -1.18, "tensor": [[-0.84, 0, 0], [0, -2.06, 0], [0, 0, -0.66]]}, {"site": "F2", "mean": -1.12, "tensor": [[-0.78, 0, 0], [0, -2.03, 0], [0, 0, -0.56]]}, {"site": "F3", "mean": -1.16, "tensor": [[-1.36, -0.04, 0.6], [-0.02, -0.79, -0.01], [0.59, -0.02, -1.33]]}]}, "ground_state": {"method": "r²SCAN+U", "program": "dft", "energy_above_hull_meV_per_atom": 0, "magnetic_order": "ferromagnetic", "kind_of_order_is_decided_in_this_method": false}, "notes_on_the_results": {"notes": ["Where the gap without exact exchange is narrow or closed, as it is here, HSE06's electronic permittivity can be far off.", "The remaining notes are on the crystal's structure and ground state.", "The magnetic order is undecided, since the lowest states are too close to rank with confidence."]}, "run_times": {"this_property": ["HSE06 single point (18 atoms, 36 k-points, spin-polarised): 3.2 min on 16 vCPUs (Intel Xeon).", "HSE06 DFPT permittivity and Born charges with their ground state (18 atoms, 36 k-points, further k-points of its own for the field's response, spin-polarised): 5.3 min on 32 vCPUs (AMD EPYC).", "Together these used 3.7 vCPU-hours."]}}